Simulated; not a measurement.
{"formula": "Cs6OCl4", "space_group": "R-3c", "property": "electric field gradients and quadrupole couplings", "method": {"name": "r²SCAN+rVV10", "program": "dft", "known_error": "In our tests on 74 crystals, 83 quadrupole couplings of various elements lay typically 10% from the measured ones, and within 25% four times in five, though small ones can be far off."}, "notes": ["The gradients are for atoms at rest. Vzz is the tensor's principal value of largest size. A coupling is the size of eQVzz/h, for the isotope's tabulated quadrupole moment Q (Stone, IAEA, INDC(NDS)-0833, 2021). A site's number counts its element's sites in the structure's order.", "The remaining notes are on the crystal's structure and ground state.", "The gap in r²SCAN+rVV10 is typically 20 to 30% too narrow, by our tests."], "values": {"sites": {"Cs": {"Vzz_1e21_V_per_m2": -6.78, "asymmetry": 0.59, "isotope": "133Cs", "quadrupole_coupling_size_MHz": 0.562, "highest_NQR_line_MHz": 0.116}, "O": {"Vzz_1e21_V_per_m2": 0.134, "asymmetry": 0.0, "isotope": "17O", "quadrupole_coupling_size_MHz": 0.083, "highest_NQR_line_MHz": 0.025}, "Cl1": {"Vzz_1e21_V_per_m2": -0.85, "asymmetry": 0.0, "Vzz_axis": "along c", "isotope": "35Cl", "quadrupole_coupling_size_MHz": 1.69, "highest_NQR_line_MHz": 0.844}, "Cl2": {"Vzz_1e21_V_per_m2": -0.49, "asymmetry": 0.51, "Vzz_axis": "at 27° to its shortest bond (to Cs)", "isotope": "35Cl", "quadrupole_coupling_size_MHz": 0.971, "highest_NQR_line_MHz": 0.506}}}, "structure": {"cell": {"a": 13.091, "c": 16.623}, "sites": [["Cs", "36f", 0.0334, 0.1907, 0.4008], ["O", "6b", 0, 0, 0], ["Cl", "6a", 0, 0, 0.25], ["Cl", "18e", 0.3834, 0, 0.25]], "relaxed_in": "r²SCAN+rVV10", "starting_structure": "a measured one from the Crystallography Open Database"}, "ground_state": {"method": "r²SCAN+rVV10", "program": "dft", "energy_above_hull_meV_per_atom": 7, "magnetic_order": "none"}, "notes_on_the_results": {"notes": ["By Löwdin's projections, Cl1's p orbital along the axis of Vzz holds 1.80 electrons, and the two across it 1.84 each on average; Cl2's p orbital along the axis of Vzz holds 1.81 electrons, and the two across it 1.83 each on average. These counts move charge from anions to cations, so they compare only between sites with like neighbours, and to about 0.03 electron. In our tests an imbalance of under 0.2 electron followed the gradient poorly."]}, "run_times": {"this_property": ["r²SCAN+rVV10 single point with electric field gradients (22 atoms, 54 k-points): 12 s on 16 vCPUs (AMD EPYC).", "r²SCAN+rVV10 single point (22 atoms, 54 k-points): 18 s on 16 vCPUs (AMD EPYC).", "Together these used 8.0 vCPU-minutes."]}}